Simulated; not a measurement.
{"step": "Ti(CH3CH(CH3)O)4* → Ti(CH3CH(CH3)O)3* + CH3CH(CH3)O*", "covered_by": "I*, 8 in the cell, or 4.4 a nm²", "face": "C54-TiSi₂(111)", "about": "Part of a network of reactions for the thermal atomic layer deposition of TiSi2 on itself. The slab was cut from the crystal at rev-vdW-DF2's lattice (a = 4.805, b = 8.267, c = 8.541 Å), and is 6.9 Å thick, with its lowest 42% of atoms held and Si outermost. In rev-vdW-DF2 it had the lowest surface energy of 26 endings of 9 low-index faces that aren't polar, each in its smallest cell, at chemical potentials midway between those of the film's equilibria with its two neighbouring solids. In rev-vdW-DF2's tests of this slab with Cl, CO and an adatom, a finer k-mesh than the energies' moved an energy of adsorption by up to 0.01 eV (1.1%), a wider cell (where the site was the same) by 0.006 eV (0.5%), and more held layers by 0.04 eV (3.5%), where the percentages are of those energies' mean size. The film is taken to be this form of the crystal, though it may grow in another, or be amorphous.", "method": "Plane-wave PAW DFT in our DFT code. rev-vdW-DF2 made the structures and vibrations, from starts that learned potentials proposed, and r²SCAN+rVV10, optB88-vdW and RPBE are single points on those structures. optB88-vdW is close kin to rev-vdW-DF2, so their agreement shows little. RPBE has no dispersion, so it binds large fragments too weakly, to the slab and to each other. A star marks what is adsorbed. Energies are electronic, with no zero-point energy unless they say so. PET-MAD ran with D3 dispersion. The slab is Ti32Si64, with its lowest 40 atoms held, in a cell of 1.82 nm² by 30 Å, with a dipole correction. Its k-mesh is 2×2 shifted for structures and 2×2 shifted for energies, which are extrapolated from a Gaussian smearing of 0.2 eV. Each energy had a search for lower electronic states. rev-vdW-DF2's also tested for a magnet, and the other methods have spin only where it found one. In a bond or a structure the slab's atoms are marked (s) and the layer's (l), and z is from the slab's highest atom under the layer alone. Atoms count as bonded within 1.22 times the sum of their covalent radii plus 0.1 Å, and hollows of different stacking aren't told apart. Wavenumbers are with the slab held still, so by the reduced mass the stretch of a bond to one of its atoms is too low, by up to about half where that atom is much the lighter. The layer is held still too, so the stretch of a heavy atom's bond to one of its light atoms can be several times too low. The layer's copies are spectators, and whatever the equation names is added to them. Every structure has that same count, which stay whole on the slab but are arranged anew, and its energy is taken against the layer alone, as its own search arranged it, which needn't be the lowest way. What is added can squeeze the spectators into the rest of a small cell, which can cost more than on a wide face at this coverage. Only a metal atom that is added, bare or in a complex, may bond to spectators, and not if one of its ligands is their like. Any other bond to one counts as another species, and so as another step. Whether such a layer would form, or last at a process's temperature, isn't tested here. Each reactant and product is at its lowest found, in a cell of its own with the whole layer. But Ti(CH3CH(CH3)O)4* was sought by landing the free molecule, so a lower form may lie behind a barrier. A path may pass through such a form, and the values still count from the given one.", "the_layer_alone_in_rev-vdW-DF2": {"copies_by_their_bonds": {"I to 1 Si and 1 Ti": 8}}, "search": "The learned potential PET-MAD began 18 scans and 40 guesses with the bonds half made, tried tops in 64 further arrangements of the spectators, and refined the lowest. DFT tried 4 of its lowest paths, and a lower one may exist. Moves between sites, of the spectators too, are taken to be faster than the step.", "known_errors": ["Against 15 barriers of small molecules on Ru, Rh, Ir and NiAl, derived from measurements (three are those of functionals that match molecular beams, one of them RPBE), the mean absolute error was 0.41 eV (46% of the mean size) in rev-vdW-DF2, 0.50 (55%) in r²SCAN+rVV10, 0.35 (39%) in optB88-vdW and 0.16 (18%) in RPBE. On average rev-vdW-DF2 put the 7 from the gas 0.56 eV (77%) too low, the 5 splittings on the surface 0.29 eV (31%) too low and the 3 recombinations 0.28 eV (22%) too high. In rev-vdW-DF2, 29 differences between them of over 0.2 eV (0.87 on average) were 58% off, and 86% had the right sign. So rev-vdW-DF2 missed our pass mark (0.2 eV and 25%, with differences under 50% off and 85% right in sign). RPBE met it. Trends between faces are barely tested. No measured case had a halogen, a precursor or a large ligand, or was on Mo or a silicide.", "In all 26 whole reactions that were checked against tabulated enthalpies (of metal halides, carbonyls and RuO₄), all four methods put the way from the gaseous precursor to the film too far uphill, by a mean 1.6 to 1.9 eV a molecule (47% to 57% of the mean size). Their spread doesn't show this error, and how it's shared among the steps is unknown.", "That check is of clean faces. Among spectators only two values were checked, water's binding among O on Ru and CO's barrier to burning among O on Rh (with 0.44 of a layer, against the measured 0.5), and the mean absolute error was 0.18 eV (20% of the mean size) in rev-vdW-DF2, 0.33 (37%) in r²SCAN+rVV10, 0.18 (21%) in optB88-vdW and 0.27 (30%) in RPBE. These are too few for a pass.", "A lower arrangement may exist. A fragment that is no step's reactant has seldom had such a start.", "Of 161 random states and tops on covered faces, a search twice as long from another seed found one lower by over 0.1 eV for 29 (18%), by 1.12 eV at most, and only a higher one for 25. It found one for 1 of the 2 that had none.", "In 14 random cases with no spin in the narrower cells, VASP's r²SCAN+rVV10 gave the saddles' heights over their two ends within 0.008 eV of this program's on average (1.0% of their mean size), and 0.04 eV at worst."], "outcome": "On the lowest proposed path DFT couldn't converge this step's saddle, so the barrier is only an estimate, which may be too high or too low. The top is no stationary point: DFT relaxed it with its reacting coordinates held where PET-MAD's path was highest, and with springs on any other bond within the adsorbate that was about to part. ", "top_above_the_reactants_eV": {"clean": {"rev-vdW-DF2": 1.4, "r²SCAN+rVV10": 1.46, "optB88-vdW": 1.44, "RPBE": 1.27}}, "top_above_the_free_molecule_eV": {"clean": {"rev-vdW-DF2": -0.52, "r²SCAN+rVV10": -0.62, "optB88-vdW": -0.73, "RPBE": 1.58}}, "in_rev-vdW-DF2": {"apart": {"Ti(CH3CH(CH3)O)4*": "it lies clear of the slab"}, "at_the_top": {"bonds_to_the_slab_Å": {"O23–Si(s)": [1.66]}, "own_bonds_Å": {"C2–C6": 1.52, "C6–C8": 1.52, "Ti1–O12": 1.76, "C6–O12": 1.42, "C13–C17": 1.51, "C17–C19": 1.52, "C17–O23": 1.46, "C24–C28": 1.52, "C28–C30": 1.52, "Ti1–O34": 1.81, "C28–O34": 1.43, "C35–C39": 1.52, "C39–C41": 1.52, "Ti1–O45": 1.78, "C39–O45": 1.43}, "bader_charge_e": -0.33, "bader_charges_e": {"Ti1": 2.0, "C2": 0.03, "C6": 0.51, "C8": 0.02, "O12": -1.08, "C13": 0.02, "C17": 0.46, "C19": 0.01, "O23": -1.38, "C24": 0.02, "C28": 0.51, "C30": 0.02, "O34": -1.06, "C35": 0.02, "C39": 0.5, "C41": 0.03, "O45": -1.06}, "work_function_eV": {"the_layer_alone": 4.77, "with_it": 4.15}, "wavenumbers_cm-1": "31i 32 39 45 48 61 67 75 77 86 91 98 103 110 115 120 127 138 141 172 195 212 225 232 235 241 251 262 272 283 296 308 329 344 348 401 412 417 436 440 452 471 475 515 564 578 605 838 842 847 848 895 897 899 902 904 912 912 914 934 955 974 1012 1080 1091 1095 1111 1113 1116 1122 1126 1142 1143 1150 1157 1302 1305 1307 1308 1313 1318 1323 1334 1339 1340 1342 1346 1357 1358 1359 1361 1414 1417 1421 1423 1425 1427 1428 1430 1432 1436 1439 1441 1444 1449 1454 1456 2893 2910 2913 2925 2940 2942 2944 2946 2949 2953 2954 2967 2994 3004 3007 3012 3012 3017 3019 3022 3024 3025 3026 3026 3027 3041 3045 3053", "to_the_nearest_spectators_Å": ["H15–I(l) 2.73", "H40–I(l) 2.74", "H21–I(l) 2.85"]}}, "notes": ["Ti(CH3CH(CH3)O)4* is bound differently on the clean face (Ti to 2 Si and 1 Ti; O to 1 Si (×2)), so the two faces' values are of unlike states.", "The two faces' tops are bound in unlike ways, so their difference includes a change of path.", "In RPBE the reactant lies above the free molecule at this structure, so barriers and rates from that state mean little there."], "doubts": ["The barrier to getting through the layer from the gas has no estimate here, and may be what limits this step."], "notes_on_the_results": {"doubts": ["The top, with the layer, moves an atom of the slab by about 1.23 Å, so it doesn't simply lie on the face as that was cut."]}, "run_times": ["a search for a fragment's layers with the learned potential PET-MAD (116 atoms): 2,469 s on 16 vCPUs (AMD EPYC).", "anneals by molecular dynamics, and relaxations with a learned potential, and not DFT (104 atoms): 116 s on one shared H100.", "relaxations with a learned potential, and not DFT (104 atoms): 1 s on one shared H100.", "rev-vdW-DF2 relaxation of a slab in our DFT code, 5 runs (104 atoms): 99 to 387 s each on 16 vCPUs (AMD EPYC, Intel Xeon).", "rev-vdW-DF2 single point on a slab in our DFT code, with a search for lower electronic states, 4 runs (104 to 149 atoms): 50 to 413 s each on 16 vCPUs (AMD EPYC, Intel Xeon).", "a search for a fragment's poses with the learned potential PET-MAD (141 atoms): 2,427 s on 16 vCPUs (Intel Xeon).", "a search for a step's saddles with the learned potential PET-MAD, 2 runs (141 to 149 atoms): 2,158 to 3,928 s each on 16 vCPUs (Intel Xeon).", "a search for a fragment's poses among spectators with the learned potential PET-MAD (149 atoms): 2,268 s on 16 vCPUs (Intel Xeon).", "rev-vdW-DF2 search for a saddle and its ends in our DFT code, with the learned potential PET-MAD choosing the steps (149 atoms): 4,993 s on 16 vCPUs (AMD EPYC).", "r²SCAN+rVV10 single point on a slab in our DFT code, with a search for lower electronic states, 2 runs (104 to 149 atoms): 124 to 215 s each on 16 vCPUs (AMD EPYC).", "optB88-vdW single point on a slab in our DFT code, with a search for lower electronic states, 2 runs (104 to 149 atoms): 45 to 96 s each on 16 vCPUs (AMD EPYC, Intel Xeon).", "RPBE single point on a slab in our DFT code, with a search for lower electronic states, 2 runs (104 to 149 atoms): 38 to 74 s each on 16 vCPUs (AMD EPYC, Intel Xeon).", "rev-vdW-DF2 force constants of an adsorbate by finite differences in our DFT code, 8 runs (149 atoms): 864 to 2,436 s each on 16 vCPUs (AMD EPYC, Intel Xeon)."]}